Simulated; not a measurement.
{"formula": "KLiBeF4", "space_group": "P6_3", "property": "piezoelectric response", "method": {"name": "r²SCAN, from the Berry phases and stresses of strained cells, the Born charges and the vibrations at Γ, at 0 K", "program": "dft", "known_error": "In our tests of r²SCAN on three crystals like wurtzite, d₃₃ was 2 to 20% from the measured one, and a soft crystal's coefficients, or those whose electrons' and atoms' parts largely cancel, can be much further off."}, "notes": ["The coefficients are the independent ones of one domain, in Voigt's notation, with x along a and y in the plane of a and b. e is for a held strain, and d for a free crystal. Both change sign in the inverted crystal.", "The remaining notes are on the crystal's structure and ground state.", "The gap of a halide in r²SCAN is typically 25 to 35% too narrow, by our tests."], "structure": {"cell": {"a": 5.016, "c": 8.602}, "sites": [["K", "2a", 0, 0, 0], ["Li", "2b", "1/3", "2/3", 0.1949], ["Be", "2b", "1/3", "2/3", 0.8028], ["F", "2b", "1/3", "2/3", 0.9832], ["F", "6c", 0.0395, 0.6654, 0.7472]], "relaxed_in": "r²SCAN", "starting_structure": "a calculated one from the Materials Project"}, "values": {"largest_longitudinal_e_C_per_m2": 0.21, "largest_longitudinal_d_pC_per_N": 3.5, "largest_shear_d_pC_per_N": 4.7, "size_of_hydrostatic_d_pC_per_N": 0.1, "largest_longitudinal_g_mV_m_per_N": 80.5, "largest_thickness_coupling_k2_percent": 1.2, "largest_shear_thickness_coupling_k2_percent": 1.2, "largest_clamped_film_e31f_C_per_m2": 0.13, "largest_harvesting_figure_GPa": 0.41, "e_C_per_m2": {"e14": 0.03, "e15": 0.06, "e31": 0.06, "e33": -0.21}, "d_pC_per_N": {"d14": 1.5, "d15": 3.1, "d31": 1.7, "d33": -3.5}, "elastic_constants_GPa": {"C11": 56.9, "C12": 28.8, "C13": 23.0, "C33": 82.2, "C44": 20.2}}, "ground_state": {"method": "r²SCAN", "program": "dft", "energy_above_hull_meV_per_atom": 0, "magnetic_order": "none"}, "notes_on_the_results": {"notes": ["The longitudinal e is largest in size along c, at −0.21 C/m². Of that, −0.07 comes from the electrons with the atoms held, and −0.14 from the atoms' shifts, to which the vibration at 362 cm⁻¹ (74% F and 21% Li, by kinetic energy) gives −0.19.", "A plate's most nearly longitudinal thickness vibration has a coupling k² of up to 1.2%, with the plate's normal along c. Along it, the static permittivity with the cell held is 4.8, and the stiffness against stretching is 82 GPa. A shear thickness vibration's k² is up to 1.2%, with the normal along any direction 34° from c. Its motion is along (x, y, z) = (0.90, 0.01, −0.44) if the normal lies between x and z, with an e of 0.11 C/m² in size and a stiffness at zero field of 21.9 GPa. The static permittivity along that normal is 4.8.", "In a film that its substrate holds in the plane, the transverse coefficient e₃₁,f, which is the charge on its faces for a stretch in the plane, is up to 0.13 C/m² in size, with the film's normal along any direction 64° from c. With that normal, e₃₁,f is −0.13 C/m² for a stretch along (x, y, z) = (−0.43, −0.16, 0.89) if the normal lies between x and z, against +0.01 for one across that. Of the −0.13, −0.06 comes from the electrons with the atoms held, and −0.07 from the atoms' shifts, to which the vibration at 362 cm⁻¹ (74% F and 21% Li, by kinetic energy) gives −0.05. The harvesting figure e₃₁,f²/ε is up to 0.41 GPa, with the normal along any direction 64° from c, where the film's relative permittivity is 4.9.", "In size, the largest longitudinal d is 3.5 pC/N, along c. The largest voltage coefficient g of a plate with electrodes on its faces, which is d over the free crystal's permittivity, both along its normal, is 80.5 mV m/N, along c. The largest shear coefficient of any cut is 4.7 pC/N in size, with the field along any direction 32° from c, and the shear in a plane that contains the field. The hydrostatic coefficient, which is the polarisation that an equal pressure on all sides gives, is 0.1 pC/N in size. For a field along the polar axis, in whichever sense gives the larger result, the least of the three principal strain coefficients is −1.7 pC/N."]}, "run_times": {"this_property": ["r²SCAN DFPT Γ-point phonons, permittivity and Born charges with their ground state (14 atoms, 75 k-points, further k-points of its own for the field's response): 21 s on 16 vCPUs (AMD EPYC).", "r²SCAN single point with Berry-phase polarisation, 5 runs (14 atoms, 75 k-points): 6 to 10 s each on 4 vCPUs (AMD EPYC), summing to 38 s.", "Together these used 8.1 vCPU-minutes."]}}